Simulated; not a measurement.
{"formula": "La3Pt2Ag2Ge4", "space_group": "Immm", "property": "electric field gradients and quadrupole couplings", "method": {"name": "r²SCAN", "program": "dft", "known_error": "These runs use's own PAW data, which differ from the ground state's."}, "notes": ["The gradients are for atoms at rest. Vzz is the tensor's principal value of largest size. A coupling is the size of eQVzz/h, for the isotope's tabulated quadrupole moment Q (Stone, IAEA, INDC(NDS)-0833, 2021). A site's number counts its element's sites in the structure's order.", "Spin–orbit coupling is left out, which can move the gradients at and beside Pt. In our tests it moved some heavy elements' by next to nothing, and Bi's in Bi₂Se₃ by over half.", "We haven't compared a gradient at Pt with measurement, so the known error doesn't cover it."], "caution": "Some of these results are doubtful; see the notes after them.", "values": {"sites": {"La1": {"Vzz_1e21_V_per_m2": 4.97, "asymmetry": 0.72, "isotope": "139La", "quadrupole_coupling_size_MHz": 24.7, "highest_NQR_line_MHz": 5.01}, "La2": {"Vzz_1e21_V_per_m2": 5.43, "asymmetry": 0.87, "isotope": "139La", "quadrupole_coupling_size_MHz": 27.1, "highest_NQR_line_MHz": 5.32}, "Pt": {"Vzz_1e21_V_per_m2": 32.7, "asymmetry": 0.14, "Vzz_axis": "along a"}, "Ag": {"Vzz_1e21_V_per_m2": -2.24, "asymmetry": 0.78}, "Ge1": {"Vzz_1e21_V_per_m2": 7.08, "asymmetry": 0.45, "isotope": "73Ge", "quadrupole_coupling_size_MHz": 33.6, "highest_NQR_line_MHz": 5.5}, "Ge2": {"Vzz_1e21_V_per_m2": 1.17, "asymmetry": 0.97, "isotope": "73Ge", "quadrupole_coupling_size_MHz": 5.56, "highest_NQR_line_MHz": 0.852}}}, "structure": {"cell": {"a": 4.318, "b": 4.356, "c": 25.87}, "sites": [["La", "2a", 0, 0, 0], ["La", "4j", 0.5, 0, 0.3554], ["Pt", "4j", 0.5, 0, 0.0935], ["Ag", "4i", 0, 0, 0.2497], ["Ge", "4i", 0, 0, 0.4512], ["Ge", "4j", 0.5, 0, 0.1888]], "relaxed_in": "r²SCAN", "starting_structure": "a guess, made by putting other elements into another crystal's structure, and relaxing or resizing it with learned potentials"}, "ground_state": {"method": "r²SCAN", "program": "dft", "energy_above_hull_meV_per_atom": 15, "magnetic_order": "none"}, "notes_on_the_results": {"notes": ["By Löwdin's projections in the DFT code, Pt's d orbitals hold 8.98 electrons, and dxy + dx²−y² − (dxz + dyz)/2 − dz² is −0.14, with z along the axis of Vzz. These counts move charge from anions to cations, so they compare only between sites with like neighbours, and to about 0.03 electron. A positive imbalance makes Vzz more positive, but uneven p orbitals, which aren't counted, often outweigh it.", "The gradient at Pt is what is left of large parts that cancel.", "At La1, La2, Ag, Ge1 and Ge2, a coarser mesh of k-points may change the gradient by up to a quarter, or by 0.04 × 10²¹ V/m² where it is small.", "Where the asymmetry is near 1, Vzz's sign and axis say little."]}, "run_times": {"this_property": ["r²SCAN single point with electric field gradients (11 atoms, 768 k-points): 3.4 min on 4 vCPUs (Intel Xeon).", "r²SCAN single point with electric field gradients on a coarser k-mesh as a check (11 atoms, 400 k-points): 26 s on 4 vCPUs (Intel Xeon).", "r²SCAN single point (11 atoms, 400 k-points): 20 s on 16 vCPUs (AMD EPYC).", "Together these used 21 vCPU-minutes."]}}